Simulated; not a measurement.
{"formula": "LaSiBO5", "space_group": "P3_1", "property": "point defect", "of": {"defect": "O vacancy", "site": ["O", "3a", -0.0513, 0.9476, 0.4518]}, "method": {"name": "r²SCAN supercell at one k-point, searched from several starting structures in PBEsol, corrected for its size, and set against HSE06's band edges", "program": "VASP 6.6.1, with our DFT code for the band edges and the permittivity, and pydefect 0.10.1 for the correction", "known_error": "Seven anion vacancies' levels were 0.6 eV from measured ones on average; formation energies were 0.5 eV off for Schottky and Frenkel pairs, nearly all in halides, and a like calculation of neutral oxygen vacancies was 0.8 eV off."}, "notes": ["The remaining notes are on the crystal's structure and ground state.", "The gap in r²SCAN is typically 20 to 30% too narrow, by our tests."], "caution": "Some of these results are doubtful; see the notes after them.", "structure": {"cell": {"a": 6.89, "c": 6.738}, "sites": [["La", "3a", -0.0008, 0.4093, 0], ["Si", "3a", -0.002, 0.4135, 0.5016], ["B", "3a", 0.1011, 0.1133, 0.3123], ["O", "3a", -0.0513, 0.9476, 0.4518], ["O", "3a", 0.1348, 0.6068, 0.6611], ["O", "3a", 0.1532, 0.3465, 0.361], ["O", "3a", 0.3324, 0.1414, 0.3137], ["O", "3a", 0.5458, 0.3987, 0.6716]], "relaxed_in": "r²SCAN", "starting_structure": "a measured one from the Crystallography Open Database"}, "values": {"host_band_gap_eV": 7.18, "stable_charges": [2, 0], "further_charges_may_be_stable": true, "transition_levels": [{"charges": "+2/0", "above_valence_band_eV": 3.9, "below_conduction_band_eV": 3.28}], "formation_energy_with_fermi_level_at_valence_band_top_eV": {"+2": -6.28, "+1": -1.67, "0": 1.51}, "formation_energy_with_fermi_level_in_mid_gap_eV": 0.9, "growth_for_these_energies": {"favours_the_defect": "most", "chemical_potentials_from_elements_at_0_K_eV": {"O": -4.43}, "in_equilibrium_with": ["solid SiO₂ from the Materials Project", "solid LaB₆ from the Materials Project", "solid La₂Si₂O₇ from the Materials Project"]}, "opposite_growth": {"chemical_potentials_from_elements_at_0_K_eV": {"O": -1.1}, "in_equilibrium_with": ["O₂ gas at 1000 K and 1 bar"], "adds_to_formation_energy_eV": 3.33}}, "ground_state": {"method": "r²SCAN", "program": "our DFT code", "energy_above_hull_meV_per_atom": 0, "magnetic_order": "none"}, "notes_on_the_results": {"notes": ["Charges from +2 to 0 were calculated, in a supercell of 72 atoms whose images lie 9.6 Å apart. There, at one mean-value k-point, away from Γ, VASP relaxed nine defect structures with PBEsol, and then, with r²SCAN, the best at each charge that the defect held. A relaxation stops, often at its first step in the second functional, once it is predicted to gain under 4 meV more in the first or 8 meV in the second, and that gain is counted. One that runs out of steps may have up to 50 meV left. The size correction (after Kumagai and Oba) uses a static permittivity of 10.4 to 11.8 by axis. Of three sites it is on the one that is lowest at a charge of +2, by 0.64 and 0.96 eV in PBEsol. Its other charges were started only there, and on another site its levels may differ. Of the five sites that O has, only three were calculated.", "Aligned by the mean electrostatic potential, HSE06's valence-band top lies 0.86 eV below r²SCAN's, and its conduction-band bottom 1.05 eV above r²SCAN's, whose gap is 5.28 eV with the supercell's settings. Unless it is said below, a deep level stays put while those edges move, so its depth changes by that edge's shift.", "The level (+2/0) takes more than one electron at once (negative U), and there the charge +1 lies 0.71 eV higher.", "At a charge of +2, its 2 nearest B (at first 1.44 Å away) move by 0.3 to 0.6 Å outwards. At a charge of 0, its 2 nearest B (at first 1.44 Å away) move by 0.2 to 0.4 Å inwards.", "Much of the conduction-band bottom lies on La, whose 4f levels r²SCAN misplaces, so the defect's levels are less sure than usual. No run was made at a negative charge, since the search stops where PBEsol shows no level of the defect's own for more electrons, so such a state isn't ruled out.", "O₂ is taken as no richer than at 1000 K and 1 bar, and all else is at 0 K. With the Fermi level less than 3.14 eV above the valence-band top its energy is below zero, so it would form until it had pushed the Fermi level back.", "HSE06 often makes so wide a gap too narrow, by a few tenths of an eV or, in the widest, by over 2 eV, so levels may lie further from one edge or both than is given, and one just inside the true gap may be missed. The edges' error also passes into the formation energies of charged states, and of those with a shallow or localised carrier.", "The remaining notes are on the crystal's structure and ground state.", "The crystal's relaxation moved far from the starting structure."]}, "run_times": {"this_property": ["Our DFT code, r²SCAN single point (24 atoms, 4×4×4 k-mesh): 14 s on 4 vCPUs (AMD EPYC).", "Our DFT code, HSE06 single point with band energies (24 atoms, 18 k-points, bands at 6 k-points): 1.7 min on 16 vCPUs (AMD EPYC).", "Our DFT code, r²SCAN single point with band energies (24 atoms, 81 k-points, bands at 4 k-points): 20 s on 4 vCPUs (AMD EPYC).", "Our DFT code, r²SCAN DFPT Γ-point phonons, permittivity and Born charges with their ground state (24 atoms, 4×4×4 k-mesh, further k-points of its own for the field's response): 64 s on 16 vCPUs (AMD EPYC).", "pydefect, finite-size charge corrections, 8 runs: 2 to 3 s each on 4 vCPUs, summing to 18 s.", "Its runs, timed or not, include those on the perfect crystal, and any on an element, but not those behind its hull of competing phases."]}}